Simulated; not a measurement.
{"material": "amorphous SiO₂/largely crystalline HfO₂ with an oxide layer of 75% Ga and 25% Tl", "family": "dipole layers between amorphous silica and largely crystalline hafnia", "design": {"dopant": "Tl", "codopant": "Ga", "share": 75}, "added_cations_1e14_per_cm2": {"Ga": 5.44, "Tl": 1.81}, "method": "Learned potentials made this structure. NEP89 quenched the two films, and PET-MAD relaxed them, and then, with every mass set to 25 u, melted the middle of the stack at 5000 K, held it at 3200 K for 4.5 ps, cooled it to 1400 K in 9 ps and then to 100 K, and relaxed it. r²SCAN at 500 eV (PAW, Γ point, dipole correction) then relaxed it for up to 12 steps, towards 0.12 eV/Å. Atoms tagged 0 stayed where the potentials put them, and those tagged 2 moved as one body. The undoped stacks' and crystalline oxides' values were calculated beforehand in the DFT code, with the same PAW files. A threshold shift is the vacuum step of a blank, which is the same stack with a layer of HfO₂, less this stack's.", "check_against_measurements": "This method missed its check: for six elements, differences between mean shifts were 0.32 V off, where 0.25 was allowed and predicting no change gives 0.44. That supports a large change's direction, and not its size. The other quantities are unchecked. No measured shift was compared for Ga. No measured shift was compared for Tl.", "limits": "There is no silicon channel, gate metal or fixed charge, and the layer was put at the interface by hand. The potentials have no explicit long-range electrostatics. PET-MAD's energies favour large dipoles more than r²SCAN's do, so it probably exaggerates differences between layers. The slab's free faces can set its gap. The melt's height is fixed by an assumed volume for each oxide, which the added thickness mostly repeats.", "note": "This is one small glass. Its step scatters from glass to glass by 0.6 to 1.2 V, depending on the layer, so only the mean of many is a prediction. A state's shares are as the DFT code divides it among the atoms, and another division would give other shares.", "zero_of_the_shifts": "The blank only adds HfO₂ to HfO₂, which should shift nothing, yet its vacuum step lies 0.26 ± 0.05 V from that of the stack with no layer, for an unknown cause. So the zero of these shifts is unsure by about that much, and those from the blank were mostly more negative than the measured ones.", "threshold_shift_of_all_cells_V": {"mean": -0.435, "standard_error": 0.077, "cells": 125, "mean_from_the_stack_with_no_layer": -0.174}, "r2SCAN": {"vacuum_step_hafnia_less_silica_eV": -1.0, "slab_gap_eV": 4.27, "highest_filled_state_shares": {"O": 0.82, "Si": 0.0, "Hf": 0.01, "Ga": 0.04, "Tl": 0.13}, "lowest_empty_state_shares": {"O": 0.51, "Si": 0.02, "Hf": 0.2, "Ga": 0.15, "Tl": 0.12}, "threshold_shift_V": -0.422, "largest_force_left_eV_per_angstrom": 0.469, "dopants": {"Ga": {"effective_coordination_number": 3.74, "oxygen_bond_angstrom": 1.838, "share_of_its_oxygens_on_Si": 0.44, "share_of_its_oxygens_on_Hf": 0.44}, "Tl": {"effective_coordination_number": 4.29, "oxygen_bond_angstrom": 2.828, "share_of_its_oxygens_on_Si": 0.7, "share_of_its_oxygens_on_Hf": 0.3}}, "Si_O_Si_bridges": 42, "oxygens_on_one_Si": 12, "O_O_bonds": 0}, "structure_from_the_learned_potentials": {"cell_angstrom": [10.5, 10.5, 29.0], "elements": "O O Si O O O O O O Si Si O Si Si Si O O O Si O O O Si O O O Si Si O O Si O O O Si O Si O O Si O O O O O Si O Si O Si Si O O Si Si Si O O O O O Si O O O O Si Si O O O O Hf Hf O Hf O O Hf O Hf O O Hf Hf O Hf O Hf O O O O O O Hf O O O O O Hf O Hf O O Hf Hf O O Hf O O O O O O O O O Hf O O O O Hf O O Hf Hf Hf O O Hf O Hf Hf O O O O O Hf O Ga O O O O Ga O O Ga Tl O O Ga O Tl Ga Ga O", "tags": "100001000111110101000100000111101001000111011101100111001001000100101010111212121111222121222211111122111121212122212122121122121111222222221122111111111111111111", "positions_angstrom": [[5.158, 4.346, 10.283], [2.27, 1.735, 8.507], [4.449, 5.534, 6.309], [8.019, 7.15, 5.316], [8.524, 3.012, 6.541], [8.911, 4.424, 11.26], [5.318, 6.712, 5.568], [0.569, 9.319, 8.756], [6.514, 10.289, 7.807], [2.71, 0.725, 9.724], [0.287, 7.194, 12.422], [5.647, 8.402, 9.639], [0.134, 0.914, 11.48], [10.345, 9.889, 13.895], [6.81, 8.898, 8.624], [7.734, 1.685, 12.871], [5.598, 1.404, 5.944], [8.315, 9.002, 9.248], [6.651, 0.181, 6.208], [6.735, 7.722, 7.514], [9.37, 0.597, 7.96], [0.27, 0.746, 13.099], [8.494, 4.187, 7.654], [1.124, 5.967, 8.432], [9.398, 8.479, 7.007], [2.342, 7.92, 7.285], [1.857, 1.486, 6.919], [9.215, 3.196, 10.244], [3.995, 1.178, 10.588], [7.382, 3.59, 18.439], [7.763, 1.048, 11.378], [7.057, 4.287, 8.354], [3.799, 4.559, 12.716], [2.818, 5.676, 6.215], [5.484, 4.293, 8.698], [10.47, 2.402, 10.876], [4.62, 2.615, 6.441], [8.17, 0.663, 5.772], [8.886, 5.684, 7.237], [4.326, 7.997, 10.521], [10.4, 8.735, 12.696], [4.716, 6.631, 11.333], [1.88, 10.378, 6.687], [2.888, 7.554, 9.864], [9.17, 0.202, 11.177], [1.77, 6.363, 9.893], [4.791, 5.529, 7.904], [1.955, 4.11, 16.52], [4.174, 9.234, 11.532], [1.972, 9.331, 7.92], [1.638, 6.504, 6.965], [7.884, 2.238, 10.271], [0.734, 3.828, 13.053], [4.07, 5.12, 11.238], [9.27, 1.555, 6.637], [6.573, 7.714, 5.894], [0.523, 6.826, 10.852], [0.367, 1.914, 6.36], [4.869, 4.063, 5.709], [6.404, 0.192, 11.139], [4.868, 2.918, 8.043], [9.285, 6.987, 6.355], [3.149, 9.836, 8.912], [8.558, 4.511, 14.56], [9.59, 3.572, 8.682], [6.321, 9.27, 5.422], [4.83, 0.234, 11.645], [9.541, 9.507, 8.263], [1.485, 0.39, 10.752], [3.066, 2.214, 6.122], [2.6, 5.112, 10.499], [0.346, 6.641, 5.964], [3.503, 6.759, 18.363], [8.519, 4.826, 19.492], [10.315, 0.523, 20.01], [3.284, 0.783, 22.146], [1.478, 0.322, 17.842], [8.534, 9.874, 21.668], [5.224, 9.989, 19.599], [6.783, 7.469, 23.681], [0.137, 1.864, 18.184], [6.305, 9.974, 14.921], [10.435, 5.856, 19.897], [6.992, 1.824, 17.832], [10.284, 6.03, 22.158], [3.28, 4.656, 23.631], [8.537, 3.366, 23.254], [8.646, 6.308, 18.074], [5.035, 8.617, 23.252], [6.914, 5.965, 20.009], [1.535, 7.146, 21.865], [5.033, 1.901, 21.861], [5.034, 7.148, 21.863], [3.282, 9.907, 23.614], [6.922, 0.735, 19.896], [8.502, 9.873, 19.39], [8.8, 0.94, 17.95], [2.22, 7.47, 16.981], [10.081, 8.734, 18.796], [1.888, 7.847, 19.291], [10.282, 7.468, 23.68], [3.284, 6.03, 22.158], [3.286, 0.152, 19.918], [1.497, 4.326, 19.683], [5.113, 1.027, 18.163], [2.009, 2.553, 19.017], [6.783, 6.033, 22.155], [3.243, 1.447, 17.516], [10.288, 2.216, 23.674], [5.249, 6.133, 17.586], [8.534, 8.62, 23.253], [2.187, 5.124, 15.268], [8.539, 4.625, 21.675], [1.538, 1.9, 21.856], [1.53, 9.872, 21.667], [7.523, 9.056, 17.542], [6.786, 9.912, 23.624], [6.916, 8.665, 19.88], [5.04, 9.873, 21.668], [10.289, 4.658, 23.632], [1.444, 9.721, 19.558], [3.284, 2.213, 23.681], [3.35, 3.332, 16.804], [10.405, 6.899, 15.997], [5.03, 4.622, 21.675], [5.034, 3.366, 23.256], [0.914, 9.402, 14.974], [6.785, 4.659, 23.626], [1.968, 7.736, 15.078], [6.73, 7.215, 18.399], [0.24, 7.005, 18.032], [4.696, 8.344, 18.669], [8.533, 7.149, 21.863], [10.286, 0.781, 22.148], [6.784, 2.219, 23.677], [1.534, 8.616, 23.252], [6.784, 0.783, 22.149], [3.287, 7.466, 23.684], [10.284, 9.91, 23.623], [8.536, 1.9, 21.861], [0.76, 2.993, 16.599], [3.134, 5.592, 19.964], [1.537, 3.365, 23.254], [1.534, 4.621, 21.673], [4.426, 10.1, 14.635], [3.575, 0.575, 15.882], [1.642, 6.736, 13.224], [3.68, 8.452, 14.612], [9.545, 6.372, 13.073], [7.626, 8.942, 15.697], [1.63, 5.177, 17.797], [4.692, 0.683, 13.161], [9.539, 4.376, 13.03], [7.661, 6.617, 11.159], [10.082, 3.402, 19.346], [7.014, 2.002, 15.893], [2.138, 4.807, 13.445], [8.863, 10.07, 14.641], [5.831, 4.563, 15.324], [7.336, 0.956, 14.457], [8.976, 6.208, 15.066], [7.493, 7.19, 15.363]]}, "structure_after_r2SCAN": {"cell_angstrom": [10.5, 10.5, 29.0], "elements": "O O Si O O O O O O Si Si O Si Si Si O O O Si O O O Si O O O Si Si O O Si O O O Si O Si O O Si O O O O O Si O Si O Si Si O O Si Si Si O O O O O Si O O O O Si Si O O O O Hf Hf O Hf O O Hf O Hf O O Hf Hf O Hf O Hf O O O O O O Hf O O O O O Hf O Hf O O Hf Hf O O Hf O O O O O O O O O Hf O O O O Hf O O Hf Hf Hf O O Hf O Hf Hf O O O O O Hf O Ga O O O O Ga O O Ga Tl O O Ga O Tl Ga Ga O", "tags": "100001000111110101000100000111101001000111011101100111001001000100101010111212121111222121222211111122111121212122212122121122121111222222221122111111111111111111", "positions_angstrom": [[5.264, 4.338, 10.278], [2.27, 1.735, 8.507], [4.449, 5.534, 6.309], [8.019, 7.15, 5.316], [8.524, 3.012, 6.541], [9.03, 4.424, 11.359], [5.318, 6.712, 5.568], [0.569, 9.319, 8.756], [6.514, 10.289, 7.807], [2.788, 0.737, 9.706], [0.553, 7.146, 12.464], [5.683, 8.368, 9.639], [0.258, 0.922, 11.459], [10.877, 9.851, 13.868], [6.81, 8.898, 8.624], [7.942, 1.661, 12.81], [5.598, 1.404, 5.944], [8.317, 9.001, 9.244], [6.651, 0.181, 6.208], [6.735, 7.722, 7.514], [9.37, 0.597, 7.96], [0.496, 0.763, 13.068], [8.494, 4.187, 7.654], [1.124, 5.967, 8.432], [9.398, 8.479, 7.007], [2.342, 7.92, 7.285], [1.857, 1.486, 6.919], [9.296, 3.229, 10.279], [4.102, 1.174, 10.548], [8.482, 3.319, 18.37], [7.899, 1.023, 11.321], [7.057, 4.287, 8.354], [3.979, 4.416, 12.624], [2.818, 5.676, 6.215], [5.484, 4.293, 8.698], [10.567, 2.404, 10.846], [4.62, 2.615, 6.441], [8.17, 0.663, 5.772], [8.886, 5.684, 7.237], [4.374, 7.976, 10.525], [10.807, 8.725, 12.674], [4.763, 6.62, 11.344], [1.88, 10.378, 6.687], [2.953, 7.536, 9.836], [9.312, 0.176, 11.142], [1.852, 6.33, 9.87], [4.791, 5.529, 7.904], [2.801, 3.936, 16.39], [4.244, 9.25, 11.488], [1.972, 9.331, 7.92], [1.638, 6.504, 6.965], [7.982, 2.252, 10.267], [0.911, 3.821, 13.048], [4.168, 5.095, 11.204], [9.27, 1.555, 6.637], [6.573, 7.714, 5.894], [0.652, 6.761, 10.881], [0.367, 1.914, 6.36], [4.869, 4.063, 5.709], [6.536, 0.171, 11.058], [4.868, 2.918, 8.043], [9.285, 6.987, 6.355], [3.149, 9.836, 8.912], [9.029, 4.54, 14.83], [9.59, 3.572, 8.682], [6.321, 9.27, 5.422], [4.963, 0.225, 11.584], [9.541, 9.507, 8.263], [1.597, 0.387, 10.744], [3.066, 2.214, 6.122], [2.715, 5.079, 10.432], [0.346, 6.641, 5.964], [4.454, 6.568, 18.173], [9.567, 4.609, 19.36], [11.38, 0.342, 19.916], [4.374, 0.633, 22.018], [2.451, 0.198, 17.762], [9.624, 9.725, 21.539], [6.337, 9.792, 19.4], [7.873, 7.32, 23.552], [1.114, 1.71, 18.139], [6.943, 9.758, 14.632], [11.461, 5.72, 19.756], [8.002, 1.57, 17.755], [11.374, 5.881, 22.029], [4.37, 4.506, 23.502], [9.627, 3.216, 23.125], [9.68, 5.954, 17.794], [6.125, 8.468, 23.123], [7.989, 5.784, 19.83], [2.625, 6.997, 21.736], [6.122, 1.751, 21.732], [6.124, 6.999, 21.734], [4.372, 9.757, 23.486], [7.981, 0.573, 19.85], [9.532, 9.74, 19.352], [9.86, 0.761, 17.86], [3.108, 7.346, 16.792], [11.003, 8.561, 18.62], [2.862, 7.683, 19.131], [11.372, 7.319, 23.552], [4.374, 5.88, 22.029], [4.34, -0.075, 19.717], [2.545, 4.186, 19.572], [6.094, 1.033, 18.223], [3.07, 2.424, 18.91], [7.873, 5.883, 22.026], [4.246, 1.288, 17.506], [11.378, 2.066, 23.545], [6.184, 5.845, 17.484], [9.624, 8.47, 23.124], [2.834, 4.967, 15.149], [9.629, 4.475, 21.546], [2.628, 1.75, 21.727], [2.619, 9.722, 21.538], [7.994, 9.483, 17.593], [7.876, 9.762, 23.495], [8.027, 8.436, 19.747], [6.129, 9.723, 21.54], [11.379, 4.509, 23.503], [2.502, 9.568, 19.437], [4.374, 2.063, 23.552], [4.19, 3.103, 16.532], [11.222, 6.859, 15.923], [6.12, 4.473, 21.546], [6.123, 3.216, 23.127], [1.585, 9.39, 14.804], [7.874, 4.509, 23.497], [2.581, 7.657, 14.929], [7.634, 7.008, 18.244], [1.246, 6.865, 17.934], [5.734, 8.06, 18.601], [9.622, 7.0, 21.734], [11.376, 0.631, 22.019], [7.874, 2.069, 23.548], [2.624, 8.466, 23.123], [7.874, 0.634, 22.02], [4.376, 7.317, 23.555], [11.373, 9.76, 23.494], [9.625, 1.75, 21.732], [1.564, 2.901, 16.569], [4.178, 5.476, 19.831], [2.627, 3.215, 23.125], [2.624, 4.471, 21.544], [5.052, 9.91, 14.488], [4.557, 0.202, 16.001], [1.96, 6.651, 13.169], [4.283, 8.288, 14.318], [9.798, 6.419, 13.168], [8.161, 9.036, 15.797], [2.678, 5.022, 17.688], [4.934, 0.632, 13.119], [9.76, 4.493, 13.124], [7.824, 6.698, 11.298], [11.162, 3.225, 19.375], [7.784, 1.79, 15.836], [2.373, 4.693, 13.421], [9.458, 9.998, 14.724], [6.361, 4.233, 15.167], [7.986, 0.799, 14.367], [9.607, 6.056, 15.627], [8.248, 7.254, 16.047]]}, "run_times": ["melt and quench of 2 cells with the learned potential PET-MAD, 64 runs (162 atoms): 3,101 to 7,456 s each on 4 vCPUs (AMD EPYC, Intel Xeon).", "r²SCAN relaxation, 126 runs (162 atoms): 112 to 1,014 s each on 16 vCPUs (AMD EPYC, Intel Xeon).", "HSE06 single point, 4 runs (162 atoms): 435 to 557 s each on 16 vCPUs (AMD EPYC)."]}